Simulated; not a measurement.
{"stack": "amorphous Al₂O₃ between TaN(001) electrodes", "model": "The clean cell has 315 atoms and an area of 126 Å², with sides of 11.2 and 11.2 Å. It repeats the electrode and the oxide with no vacuum, so it's a shorted capacitor with two interfaces, whose outer planes of metal are 17.7 Å apart. The electrode is 5 atomic planes of stoichiometric rock-salt TaN(001). It has r²SCAN's lattice. The oxide has its exact formula, with no further oxygen for the electrode. So thin a glass lies partly in layers along the electrodes. The learned potential PET-MAD melted the oxide and cooled it over 19 ps to its bulk's density, with springs that kept the electrode whole and the layers from mixing. r²SCAN took one of 2 such stacks, in which less space charge was frozen than in the lowest, tried 14 local disturbances on it (none of the last round lowered it by over 0.06 eV), and relaxed its atoms and period. It is one model, and a real interface has many structures. A barrier comes from a straight line through the oxide's inner potentials, extended towards the metal, though in a glass they can bend. ", "method": "Plane-wave PAW DFT, with waves that fade out about a cutoff of 510 eV and end at 561, a shifted 2×2×1 k-mesh and 0.2 eV of Gaussian smearing, extrapolated to none. The meta-GGA r²SCAN relaxed all the atoms. The screened hybrid HSE06, the meta-GGA LAK and the GGA PBEsol are single points on its structures. Each functional's last run had a search for lower electronic states, and a free spin unless a note says otherwise. A hybrid gives the oxide the widest gap of these, and is the least suited to the metal. The edges of amorphous Al₂O₃ are the mean highest filled and lowest empty levels of 6 bulk cells of about 110 atoms. They lie in its bands' tails, lack spin–orbit coupling, and in HSE06 scatter by 0.16 and 0.10 eV. Learned potentials quenched those cells, which were picked from more for a low energy and a wide gap, and DFT relaxed them. The edges are lined up by the potential at the oxide's inner atoms, and followed along its slope to 2 Å from the metal's outer plane.", "known_errors": "Against 10 measured barriers for electrons, in stacks with stoichiometric interfaces, HSE06 was 1.34 eV off on average (42% of their size), mostly too low. That failed our check, as it did no better between like cases than predicting no change. Against 8 measured barriers for electrons, in stacks with oxidised interfaces, HSE06 was 0.80 eV off on average (25% of their size), mostly too low. That failed our check, as it did no better between like cases than predicting no change. A defect's shift of the barrier had the measured sign in 9 of 9 cases in HSE06, as a median over sites, though 7 of those medians were under 0.1 eV. No formation energy or size of a shift was checked.", "notes": ["The clean oxide has filled states of its own in its gap, 1.7 eV under the Fermi level in r²SCAN."], "barriers_from_the_fermi_level_eV": {"interface 1": {"electrons": {"HSE06": 0.67, "LAK": 0.37, "r²SCAN": 0.44, "PBEsol": 0.08}, "holes": {"HSE06": 4.77, "LAK": 4.11, "r²SCAN": 3.94, "PBEsol": 3.54}}, "interface 2": {"electrons": {"HSE06": 0.92, "LAK": 0.61, "r²SCAN": 0.66, "PBEsol": 0.3}, "holes": {"HSE06": 4.52, "LAK": 3.87, "r²SCAN": 3.72, "PBEsol": 3.31}}}, "rise_of_an_electron's_energy_towards_interface_2_eV_per_nm": {"HSE06": {"amorphous Al₂O₃": 0.18}, "LAK": {"amorphous Al₂O₃": 0.17}, "r²SCAN": {"amorphous Al₂O₃": 0.16}, "PBEsol": {"amorphous Al₂O₃": 0.16}}, "bader_electrons_gained_by_the_electrode_per_nm2_of_interface": {"HSE06": -0.47, "LAK": -0.49, "r²SCAN": -0.4, "PBEsol": -0.31}, "states_at_the_fermi_level_per_eV_and_oxide_atom_by_distance_from_interface_1": {"HSE06": {"2 Å": 0.01, "5 Å": 0.0, "7 Å": 0.0, "9 Å": 0.0, "11 Å": 0.0, "13 Å": 0.0, "15 Å": 0.012}, "LAK": {"2 Å": 0.013, "5 Å": 0.0, "7 Å": 0.0, "9 Å": 0.0, "11 Å": 0.0, "13 Å": 0.0, "15 Å": 0.016}, "r²SCAN": {"2 Å": 0.014, "5 Å": 0.0, "7 Å": 0.0, "9 Å": 0.0, "11 Å": 0.0, "13 Å": 0.0, "15 Å": 0.017}, "PBEsol": {"2 Å": 0.019, "5 Å": 0.0, "7 Å": 0.0, "9 Å": 0.0, "11 Å": 0.0, "13 Å": 0.001, "15 Å": 0.021}}, "bonds_from_the_electrode_to_the_oxide_in_r²SCAN": {"interface 1": {"N–Al": {"per_nm2": 4.8, "mean_angstrom": 1.94}, "Ta–O": {"per_nm2": 9.6, "mean_angstrom": 2.18}}, "interface 2": {"N–Al": {"per_nm2": 4.8, "mean_angstrom": 1.95}, "Ta–Al": {"per_nm2": 0.8, "mean_angstrom": 2.71}, "Ta–O": {"per_nm2": 9.6, "mean_angstrom": 2.21}}}, "structure_in_r²SCAN": {"lattice_angstrom": [[11.209, 0.0, 0.0], [0.0, 11.209, 0.0], [0.124, -0.253, 26.563]], "atoms_angstrom": ["N 9.62 9.66 0.04", "N 10.54 5.29 -0.25", "N 7.92 7.19 -0.13", "N 5.27 8.85 -0.05", "Ta 10.05 7.48 0.17", "Ta 7.37 9.24 -0.11", "N 11.24 0.97 -0.81", "N 8.68 2.82 -0.21", "N 6.24 4.52 0.04", "N 3.62 6.13 -0.03", "N 1.04 8.00 -0.08", "Ta 10.86 3.05 0.08", "Ta 8.35 5.06 0.07", "Ta 5.80 6.69 0.11", "Ta 3.21 8.21 0.17", "N 7.12 0.21 0.13", "N 4.28 1.86 -0.11", "N 1.84 3.63 0.07", "Ta 9.29 0.62 0.19", "Ta 6.52 2.28 0.06", "Ta 4.09 4.04 0.11", "Ta 1.46 5.79 0.17", "N 2.72 -0.70 -0.09", "Ta 4.99 -0.16 0.12", "Ta 1.96 1.44 0.14", "Ta 0.52 -0.96 0.19", "N 9.98 7.63 2.34", "N 7.61 9.28 1.99", "Ta 9.67 9.91 2.19", "N 10.83 3.32 2.33", "N 8.17 4.98 2.36", "N 5.60 6.58 2.25", "N 3.19 8.54 2.25", "Ta 10.35 5.45 2.01", "Ta 7.81 7.10 2.12", "Ta 5.42 8.81 2.19", "N 9.05 0.81 2.35", "N 6.76 2.35 2.28", "N 3.81 4.11 2.39", "N 1.32 5.52 2.32", "Ta 11.19 1.17 2.35", "Ta 8.78 2.94 1.98", "Ta 6.00 4.39 2.22", "Ta 3.39 6.27 2.15", "Ta 1.05 7.74 2.25", "N 4.73 -0.26 2.17", "N 2.58 1.50 2.17", "Ta 6.95 0.17 2.35", "Ta 4.58 2.03 2.07", "Ta 1.72 3.44 2.24", "N 0.57 -1.49 2.23", "Ta 2.45 -0.57 2.22", "N 9.51 9.63 4.47", "N 10.50 5.41 4.25", "N 7.83 7.14 4.41", "N 5.15 8.92 4.47", "Ta 9.97 7.45 4.53", "Ta 7.31 9.36 4.16", "N 11.19 1.21 4.71", "N 8.66 2.77 4.31", "N 6.16 4.65 4.41", "N 3.62 6.19 4.39", "N 0.80 8.12 4.46", "Ta 10.75 3.34 4.58", "Ta 8.36 4.95 4.58", "Ta 5.73 6.85 4.33", "Ta 2.96 8.33 4.36", "N 7.04 0.28 4.64", "N 4.30 1.85 4.34", "N 1.79 3.66 4.52", "Ta 9.18 0.61 4.52", "Ta 6.49 2.42 4.48", "Ta 4.07 3.97 4.54", "Ta 1.43 5.94 4.44", "N 2.66 -0.67 4.44", "Ta 4.93 -0.16 4.35", "Ta 2.06 1.45 4.29", "Ta 0.42 -0.90 4.30", "N 10.06 7.58 6.72", "N 7.39 9.28 6.21", "Ta 9.40 9.71 6.79", "N 10.82 3.18 6.67", "N 8.10 5.06 6.74", "N 5.61 6.66 6.51", "N 3.27 8.52 6.47", "Ta 10.29 5.38 6.52", "Ta 7.82 7.25 6.69", "Ta 5.39 8.91 6.78", "N 9.17 0.73 6.76", "N 6.62 2.18 6.62", "N 3.85 4.26 6.64", "N 1.23 5.68 6.55", "Ta 11.42 1.03 6.93", "Ta 8.64 2.95 6.57", "Ta 6.05 4.40 6.65", "Ta 3.32 6.38 6.58", "Ta 1.05 7.95 6.64", "N 4.80 -0.15 6.63", "N 2.33 1.46 6.52", "Ta 7.02 0.07 6.91", "Ta 4.42 2.08 6.63", "Ta 1.78 3.56 6.81", "N 0.40 -1.14 6.56", "Ta 2.58 -0.69 6.83", "N 9.61 9.79 9.08", "N 10.39 5.46 8.87", "N 7.57 7.18 9.64", "N 5.18 8.89 9.04", "Ta 9.69 7.67 8.83", "Ta 7.36 9.38 9.03", "N 11.15 1.18 9.17", "N 8.62 2.97 8.84", "N 6.03 4.68 8.85", "N 3.57 6.37 8.76", "N 0.90 8.02 8.94", "Ta 10.95 3.32 8.75", "Ta 8.11 5.29 8.79", "Ta 5.74 6.86 8.60", "Ta 3.08 8.53 8.68", "N 6.94 0.37 9.15", "N 4.32 2.00 8.89", "N 1.79 3.81 9.06", "Ta 8.99 0.58 8.91", "Ta 6.42 2.52 8.74", "Ta 3.88 4.19 8.77", "Ta 1.45 5.85 8.64", "N 2.69 -0.49 9.12", "Ta 4.96 -0.21 8.87", "Ta 2.13 1.71 8.89", "Ta 0.55 -0.93 8.79", "O 3.36 8.85 13.61", "O 9.63 -5.52 16.67", "Al 10.87 10.92 24.16", "O 4.65 11.06 21.27", "O 12.78 7.16 15.50", "Al 5.64 1.11 15.22", "Al 7.38 5.60 23.06", "O 12.19 9.75 17.74", "O 5.65 7.66 12.12", "O 7.48 10.81 19.05", "O 1.71 3.26 19.54", "Al 6.17 11.45 18.01", "O 13.14 5.32 18.17", "O 8.58 3.16 12.67", "O 6.36 1.79 20.91", "Al 8.71 -1.54 18.39", "Al 1.27 8.08 18.36", "O 3.89 4.46 10.93", "O 11.09 0.65 12.72", "Al 13.87 12.90 15.92", "Al 6.52 7.61 13.72", "Al 12.42 10.37 16.07", "O 12.86 5.14 21.11", "O 3.51 8.77 20.30", "O 8.73 4.91 24.24", "O 15.27 3.59 20.88", "O 7.89 9.51 21.41", "Al 4.18 12.89 24.58", "O 1.19 5.93 10.84", "O 8.00 6.92 12.76", "O 5.49 7.05 17.82", "O -0.38 3.00 21.32", "O 4.61 -0.33 10.99", "Al 8.50 8.34 15.46", "O 6.27 4.33 20.01", "O 6.12 4.14 22.88", "Al 1.00 2.21 24.01", "O 10.80 2.98 14.79", "Al 5.31 0.58 12.31", "O 9.25 1.14 17.38", "Al 3.11 4.64 19.49", "Al 9.66 3.97 22.41", "O 6.69 13.49 14.43", "Al 1.23 7.68 24.45", "Al 5.24 3.57 11.69", "O 5.94 6.42 22.05", "Al 9.93 13.01 20.41", "O 8.51 2.60 22.72", "O 2.35 1.64 21.33", "O 6.85 11.35 22.72", "Al 0.55 4.40 18.71", "Al 2.77 -0.79 11.02", "O 10.64 5.55 19.54", "Al 5.44 6.49 16.15", "Al 8.58 11.40 16.04", "O 8.03 5.61 18.62", "Al 11.04 1.59 11.10", "Al 9.56 7.88 23.13", "Al 9.70 6.52 18.32", "O 4.37 2.13 12.39", "O 6.61 2.77 10.84", "O 9.10 0.79 14.48", "Al 2.48 5.12 11.86", "Al 8.03 1.70 13.38", "O 12.16 9.61 24.56", "Al 10.52 5.38 10.92", "O 12.97 3.55 23.10", "O 5.40 -2.46 22.76", "O -1.38 9.72 23.12", "O 11.76 -1.13 21.13", "Al -1.19 7.50 12.84", "Al 1.99 5.39 22.93", "O 4.45 2.11 16.01", "O 2.25 11.04 19.63", "O 10.83 5.35 22.62", "O 13.00 1.50 17.49", "Al 10.20 4.03 16.08", "Al 13.22 -2.56 21.38", "O -0.96 7.37 10.88", "O 1.72 1.77 14.30", "O 1.69 1.74 11.02", "O 7.12 0.37 12.63", "O 9.17 11.60 21.10", "O 2.88 6.53 12.87", "O 0.02 0.47 15.99", "Al 7.22 7.61 11.30", "Al 5.39 14.12 19.33", "Al 6.76 8.05 21.71", "Al 5.22 10.51 22.84", "O 5.79 6.21 24.55", "O -0.05 1.08 19.25", "O 4.07 6.01 20.07", "Al 11.06 6.54 15.76", "Al 3.27 -0.69 14.10", "Al 6.56 4.04 14.40", "Al 1.92 7.85 13.92", "O 10.51 7.26 24.49", "O 9.20 1.27 10.91", "Al 4.35 7.55 19.22", "O 8.43 4.97 21.58", "Al 17.84 2.30 22.76", "O 3.88 5.62 16.17", "O 9.95 -3.63 14.76", "O 14.14 -3.53 17.91", "O 10.25 5.65 12.72", "O 4.80 1.87 22.97", "Al 7.90 5.26 16.26", "O 2.64 11.24 12.62", "Al 11.14 1.54 17.48", "Al 14.05 -1.21 24.48", "O 7.50 9.34 11.18", "O 6.08 4.69 16.02", "O 2.83 11.05 15.73", "O 8.82 9.72 16.57", "O 7.57 9.33 24.58", "O 1.99 3.81 12.92", "O 4.15 1.54 19.43", "Al 4.14 3.90 16.52", "Al 8.54 3.00 10.84", "O 12.55 5.79 24.57", "O 9.17 11.69 24.46", "Al 0.20 -1.18 12.75", "O 4.88 10.37 18.32", "O 2.48 3.53 15.87", "O 9.73 9.42 12.78", "Al 5.12 5.05 21.27", "O 8.80 14.13 19.51", "O 4.51 -0.33 24.44", "O 8.55 7.94 18.48", "O -0.04 7.27 17.50", "Al 8.19 13.65 17.90", "O 4.91 0.05 14.01", "O 12.71 7.37 22.57", "Al 7.39 0.11 20.89", "O 8.56 4.91 10.90", "O 11.84 7.99 12.70", "Al 0.90 7.92 10.88", "Al 11.73 -0.66 19.33", "O 5.21 7.31 14.69", "Al 11.40 6.48 21.09", "Al 2.50 6.35 16.82", "O 2.61 10.03 22.62", "O 8.47 3.56 16.62", "O 10.11 9.80 19.37", "Al 8.08 -1.16 12.66", "O 5.93 4.58 12.92", "Al 8.58 5.02 12.78", "O 11.64 12.02 22.99", "O 4.23 3.84 18.26", "O 12.33 7.74 20.06", "O 10.18 7.82 21.48", "O 12.25 -1.50 14.42", "O 8.11 4.90 14.50", "Al 11.02 1.28 14.38", "Al 3.93 7.81 12.29", "O 6.78 0.26 16.29", "Al 2.38 12.79 19.17", "Al 4.71 7.22 23.48", "O 3.23 8.13 24.50", "O 6.49 13.24 18.18", "Al 12.64 3.29 21.37", "O 10.96 3.33 17.56", "Al 7.00 7.12 18.70", "Al 15.50 1.71 21.28", "O 7.43 7.01 16.06", "O 2.45 1.29 24.57", "Al 12.83 0.11 21.90", "O 10.63 3.07 24.36", "O 6.91 2.10 24.58", "O 6.16 7.90 20.01", "Al 8.78 2.30 24.47", "O 7.50 -2.13 14.14", "Al 13.72 1.94 12.59", "O 2.94 8.50 10.94", "Al 8.20 10.50 23.51", "O 0.86 -1.31 11.04", "Al 9.84 9.66 21.18", "Al 7.98 4.46 20.00", "Al -0.59 5.35 24.44", "O 10.65 3.43 10.85", "O 3.77 5.63 23.07", "O 7.97 7.29 22.91", "Al 3.94 10.42 19.76", "Al 12.47 3.80 14.59", "Al 4.88 4.58 24.18"]}, "run_times": ["relaxation with r²SCAN (315 atoms): 122 s on 16 vCPUs (AMD EPYC).", "single point with r²SCAN (315 atoms): 608 s on 32 vCPUs (AMD EPYC).", "single point with HSE06 (315 atoms): 207 s on one H200.", "single point with LAK (315 atoms): 772 s on 32 vCPUs (AMD EPYC).", "single point with PBEsol (315 atoms): 414 s on 32 vCPUs (AMD EPYC)."]}